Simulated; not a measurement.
{"formula": "NiPd", "space_group": "Pmma", "property": "band gap", "method": {"name": "HSE06, without phonons or spin–orbit coupling", "program": "dft", "known_error": "In our tests HSE06 closed several narrow gaps, of up to 0.3 eV, and an optical one of 0.75 eV. A zero can also be false where the real crystal has a lower symmetry."}, "notes": ["The remaining notes are on the crystal's structure and ground state.", "r²SCAN can give a metal moments that are too large, or that the real one lacks, and can choose the wrong order."], "values": {"band_gap_eV": 0.0}, "structure": {"cell": {"a": 12.87, "b": 2.704, "c": 4.489}, "sites": [["Ni", "2e", 0.25, 0, 0.0348], ["Ni", "4i", 0.0845, 0, 0.6893], ["Pd", "2f", 0.25, 0.5, 0.5504], ["Pd", "4j", 0.0818, 0.5, 0.1904]], "relaxed_in": "r²SCAN", "starting_structure": "a calculated one from the Alexandria database"}, "ground_state": {"method": "r²SCAN", "program": "dft", "energy_above_hull_meV_per_atom": 44, "band_gap_eV": 0.0, "magnetic_order": "ferromagnetic"}, "notes_on_the_results": {"notes": ["Neither spin has a gap at the Fermi level in HSE06."]}, "run_times": {"this_property": ["HSE06 single point with band energies (12 atoms, 120 k-points, bands at 14 k-points, spin-polarised): 1.7 min on 16 vCPUs (AMD EPYC).", "HSE06 single point (12 atoms, 120 k-points, spin-polarised): 86 s on 16 vCPUs (AMD EPYC).", "Together these used 50 vCPU-minutes."]}}